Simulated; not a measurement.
{"formula": "ZrPd3", "space_group": "P6_3/mmc", "property": "shifts of the vibrations at Γ with pressure", "method": {"name": "harmonic modes at Γ, from force constants by perturbation theory in r²SCAN, in cells with 2% less and more volume, with the shape and atoms relaxed", "program": "The DFT code, with our own scripts for the modes and their slopes", "known_error": "In our only test on a metal, Sb, the slope was nearly twice the measured one, while in 14 insulators without moments, half of 62 measured slopes, all under 10 cm⁻¹ per GPa, were met within 0.4."}, "notes": ["A Grüneisen parameter is −d ln ν/d ln V, and a slope is that times the frequency over the bulk modulus, both at zero pressure and 0 K.", "In our tests, two codes' Grüneisen parameters differed by up to 0.15 for lines above 170 cm⁻¹, and mostly by up to 0.4 for those from 90 to 150, and none under 90 was compared. For a line near 90 cm⁻¹ that pressure softens fast, they were −5.9 and −4.4.", "In our tests on 20 non-magnetic metals in r²SCAN, 1.5 times the k-points along each axis changed the highest line's Grüneisen parameter by 3% or less in 18, and by 10 and 14% in the other two.", "The k-points can move a metal's low modes far: in our tests a denser mesh raised one by half in one metal, and made a large imaginary one real in another."], "caution": "Some of these results are doubtful; see the notes after them.", "structure": {"cell": {"a": 5.643, "c": 9.282}, "sites": [["Zr", "2a", 0, 0, 0], ["Zr", "2c", "1/3", "2/3", 0.25], ["Pd", "6g", 0.5, 0, 0], ["Pd", "6h", 0.8304, 0.6608, 0.25]], "relaxed_in": "r²SCAN", "starting_structure": "a measured one from the Crystallography Open Database"}, "values": {"highest_mode_slope_cm-1_per_GPa": 2.9, "highest_mode_gruneisen_parameter": 2.53, "least_gruneisen_parameter_of_modes_from_50_cm-1": 1.6, "modes": [{"frequency_cm-1": 72, "symmetry": "E2u", "allowed_in": "neither Raman nor infrared", "gruneisen_parameter": 2.1, "slope_cm-1_per_GPa": 0.8, "kinetic_energy_and_motion": "Pd 84%, Zr 16%"}, {"frequency_cm-1": 87, "symmetry": "E2g", "allowed_in": "Raman", "gruneisen_parameter": 1.6, "slope_cm-1_per_GPa": 0.8, "kinetic_energy_and_motion": "Pd 80%, Zr 20%"}, {"frequency_cm-1": 99, "symmetry": "A2u", "allowed_in": "infrared", "gruneisen_parameter": 2.6, "slope_cm-1_per_GPa": 1.4, "kinetic_energy_and_motion": "Zr 77%, Pd 23%"}, {"frequency_cm-1": 102, "symmetry": "B1u", "allowed_in": "neither Raman nor infrared", "gruneisen_parameter": 2.2, "slope_cm-1_per_GPa": 1.2, "kinetic_energy_and_motion": "Pd 100%"}, {"frequency_cm-1": 104, "symmetry": "E1u", "allowed_in": "infrared", "gruneisen_parameter": 2.4, "slope_cm-1_per_GPa": 1.3, "kinetic_energy_and_motion": "Zr 56%, Pd 44%"}, {"frequency_cm-1": 109, "symmetry": "E1u", "allowed_in": "infrared", "gruneisen_parameter": 2.2, "slope_cm-1_per_GPa": 1.3, "kinetic_energy_and_motion": "Pd 80%, Zr 20%"}, {"frequency_cm-1": 113, "symmetry": "E2u", "allowed_in": "neither Raman nor infrared", "gruneisen_parameter": 2.1, "slope_cm-1_per_GPa": 1.2, "kinetic_energy_and_motion": "Pd 77%, Zr 23%"}, {"frequency_cm-1": 119, "symmetry": "A1u", "allowed_in": "neither Raman nor infrared", "gruneisen_parameter": 2.5, "slope_cm-1_per_GPa": 1.6, "kinetic_energy_and_motion": "Pd 100%"}, {"frequency_cm-1": 128, "symmetry": "E1u", "allowed_in": "infrared", "gruneisen_parameter": 2.2, "slope_cm-1_per_GPa": 1.5, "kinetic_energy_and_motion": "Pd 90%"}, {"frequency_cm-1": 128, "symmetry": "A2g", "allowed_in": "neither Raman nor infrared", "gruneisen_parameter": 2.3, "slope_cm-1_per_GPa": 1.6, "kinetic_energy_and_motion": "Pd 100%"}, {"frequency_cm-1": 131, "symmetry": "E2u", "allowed_in": "neither Raman nor infrared", "gruneisen_parameter": 2.2, "slope_cm-1_per_GPa": 1.5, "kinetic_energy_and_motion": "Pd 74%, Zr 26%"}, {"frequency_cm-1": 135, "symmetry": "E2g", "allowed_in": "Raman", "gruneisen_parameter": 2.1, "slope_cm-1_per_GPa": 1.6, "kinetic_energy_and_motion": "Zr 57%, Pd 43%"}, {"frequency_cm-1": 142, "symmetry": "B2u", "allowed_in": "neither Raman nor infrared", "gruneisen_parameter": 2.1, "slope_cm-1_per_GPa": 1.6, "kinetic_energy_and_motion": "Pd 78%, Zr 22%"}, {"frequency_cm-1": 144, "symmetry": "A2u", "allowed_in": "infrared", "gruneisen_parameter": 2.8, "slope_cm-1_per_GPa": 2.2, "kinetic_energy_and_motion": "Zr 75%, Pd 25%"}, {"frequency_cm-1": 147, "symmetry": "B1u", "allowed_in": "neither Raman nor infrared", "gruneisen_parameter": 2.4, "slope_cm-1_per_GPa": 1.9, "kinetic_energy_and_motion": "Pd 100%"}, {"frequency_cm-1": 147, "symmetry": "E1u", "allowed_in": "infrared", "gruneisen_parameter": 2.2, "slope_cm-1_per_GPa": 1.8, "kinetic_energy_and_motion": "Pd 61%, Zr 39%"}, {"frequency_cm-1": 149, "symmetry": "E1g", "allowed_in": "Raman", "gruneisen_parameter": 2.3, "slope_cm-1_per_GPa": 1.9, "kinetic_energy_and_motion": "Pd 100%"}, {"frequency_cm-1": 155, "symmetry": "E2u", "allowed_in": "neither Raman nor infrared", "gruneisen_parameter": 2.5, "slope_cm-1_per_GPa": 2.1, "kinetic_energy_and_motion": "Pd 82%, Zr 18%"}, {"frequency_cm-1": 155, "symmetry": "B1g", "allowed_in": "neither Raman nor infrared", "gruneisen_parameter": 2.3, "slope_cm-1_per_GPa": 1.9, "kinetic_energy_and_motion": "Pd 99%"}, {"frequency_cm-1": 162, "symmetry": "B2u", "allowed_in": "neither Raman nor infrared", "gruneisen_parameter": 2.3, "slope_cm-1_per_GPa": 2.0, "kinetic_energy_and_motion": "Zr 59%, Pd 41%"}, {"frequency_cm-1": 180, "symmetry": "B1g", "allowed_in": "neither Raman nor infrared", "gruneisen_parameter": 1.94, "slope_cm-1_per_GPa": 1.9, "kinetic_energy_and_motion": "Zr 99%"}, {"frequency_cm-1": 182, "symmetry": "E1u", "allowed_in": "infrared", "gruneisen_parameter": 2.81, "slope_cm-1_per_GPa": 2.7, "kinetic_energy_and_motion": "Pd 64%, Zr 36%"}, {"frequency_cm-1": 186, "symmetry": "E2g", "allowed_in": "Raman", "gruneisen_parameter": 2.77, "slope_cm-1_per_GPa": 2.8, "kinetic_energy_and_motion": "Pd 77%, Zr 23%"}, {"frequency_cm-1": 191, "symmetry": "A2u", "allowed_in": "infrared", "gruneisen_parameter": 2.97, "slope_cm-1_per_GPa": 3.0, "kinetic_energy_and_motion": "Pd 77%, Zr 23%"}, {"frequency_cm-1": 195, "symmetry": "E2u", "allowed_in": "neither Raman nor infrared", "gruneisen_parameter": 2.76, "slope_cm-1_per_GPa": 2.9, "kinetic_energy_and_motion": "Pd 83%, Zr 17%"}, {"frequency_cm-1": 198, "symmetry": "B2u", "allowed_in": "neither Raman nor infrared", "gruneisen_parameter": 2.4, "slope_cm-1_per_GPa": 2.5, "kinetic_energy_and_motion": "Pd 92%"}, {"frequency_cm-1": 198, "symmetry": "E1u", "allowed_in": "infrared", "gruneisen_parameter": 2.76, "slope_cm-1_per_GPa": 2.9, "kinetic_energy_and_motion": "Pd 83%, Zr 17%"}, {"frequency_cm-1": 205, "symmetry": "A1g", "allowed_in": "Raman", "gruneisen_parameter": 2.37, "slope_cm-1_per_GPa": 2.6, "kinetic_energy_and_motion": "Pd 100%"}, {"frequency_cm-1": 207, "symmetry": "A2u", "allowed_in": "infrared", "gruneisen_parameter": 2.52, "slope_cm-1_per_GPa": 2.8, "kinetic_energy_and_motion": "Pd 97%"}, {"frequency_cm-1": 212, "symmetry": "B2u", "allowed_in": "neither Raman nor infrared", "gruneisen_parameter": 2.53, "slope_cm-1_per_GPa": 2.9, "kinetic_energy_and_motion": "Pd 89%"}], "bulk_modulus_GPa": 186, "percent_change_of_axes_for_1_percent_of_volume": {"a": 0.33, "c": 0.34}}, "ground_state": {"method": "r²SCAN", "program": "dft", "energy_above_hull_meV_per_atom": 0, "magnetic_order": "none"}, "notes_on_the_results": {"notes": ["If it's really a metal, free electrons largely hide the infrared lines.", "A separate calculation of its harmonic spectrum, by frozen waves, found no imaginary mode at its own wavevectors."]}, "run_times": {"this_property": ["r²SCAN relaxation in a fixed cell, 5 runs (16 atoms, 486 k-points): from 11 s (1 step) to 17 s (2 steps) on 16 vCPUs (AMD EPYC), summing to 71 s.", "r²SCAN DFPT Γ-point phonons with their ground state, 3 runs (16 atoms, 486 k-points): 39 to 54 min each on 16 vCPUs (AMD EPYC), summing to 2.3 h.", "Together these used 37 vCPU-hours."]}}